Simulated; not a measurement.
{"formula": "NiCuZn2", "space_group": "P4/mmm", "property": "Bader charges", "method": {"name": "r²SCAN, with Bader's analysis of the density", "program": "our DFT code", "known_error": "In our tests on over 100 crystals, our DFT code's and VASP's mean charges of an element differed by 0.01 e in the median, and by about 0.3 e at most, in perchlorates, where our DFT code's match a calculation with all the electrons."}, "notes": ["A Bader charge is not an oxidation state: in a salt it's usually smaller, and in an alloy it also counts how the atoms share the space.", "Our own script averages the atoms' charges, and gives any maximum of the density on a bond between two like atoms of a non-metal or metalloid to those atoms.", "Electrons between the atoms, as in an electride, count as an atom's unless the density has a maximum there."], "values": {"mean_charges_e": {"Ni": -0.25, "Cu": -0.14, "Zn": 0.19}, "mean_basin_volumes_Å3": {"Ni": 12.1, "Cu": 12.6, "Zn": 11.7}}, "structure": {"cell": {"a": 2.671, "c": 6.743}, "sites": [["Ni", "1a", 0, 0, 0], ["Cu", "1b", 0, 0, 0.5], ["Zn", "2h", 0.5, 0.5, 0.2404]], "relaxed_in": "r²SCAN", "starting_structure": "a calculated one from the Materials Project"}, "ground_state": {"method": "r²SCAN", "program": "our DFT code", "energy_above_hull_meV_per_atom": 9, "magnetic_order": "none"}, "run_times": {"this_property": ["Our DFT code, r²SCAN single point with Bader charges (4 atoms, 4,332 k-points): 24 s on 4 vCPUs (AMD EPYC)."]}}